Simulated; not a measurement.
{"formula": "Na2TbDyTe4", "space_group": "P2/m", "property": "effective masses", "method": {"name": "r²SCAN+rVV10 without spin–orbit coupling or phonons, as the bare bands' conductivity masses, averaged over each edge's carriers at 300 K", "program": "Our DFT code and BoltzTraP2 26.3.1", "known_error": "We have no test with 4f electrons in the core, and in our tests against HSE06 with spin–orbit coupling, r²SCAN's mean masses were 8% off for the electrons of 12 semiconductors and 13% off for the holes of nine, which were mostly too light."}, "notes": ["A carrier's mass is the harmonic mean over directions.", "The distance to the next band is the least at one k-point, among the states within 0.1 eV of the edge.", "Spin–orbit coupling on its heavy atoms can change the masses markedly.", "Real 4f levels, which are left out, can lie within the gap, and then take the place of a band edge.", "Coordinates of k are in the reciprocal axes of the conventional cell.", "The remaining notes are on the crystal's structure and ground state.", "Tb and Dy are calculated as trivalent, with their 4f electrons held in the core, so those moments and levels are left out. Their PAW files are pslibrary's, regenerated with an added f projector that was set by agreement with VASP.", "The gap in r²SCAN+rVV10 is typically 20 to 30% too narrow, by our tests.", "With spin–orbit coupling a gap in r²SCAN+rVV10 is usually too narrow, so it needn't be nearer the real one than the gap without.", "The ground state's values with spin–orbit coupling are our DFT code's without it, plus the changes that VASP finds in r²SCAN, since our DFT code can't add it with our PAW files that hold 4f electrons in the core."], "caution": "The crystal's structure or ground state is in some doubt; see the notes after the results.", "structure": {"cell": {"a": 7.606, "b": 4.398, "c": 7.844, "beta": 108.83}, "sites": [["Na", "1a", 0, 0, 0], ["Na", "1e", 0.5, 0.5, 0], ["Tb", "1f", 0, 0.5, 0.5], ["Dy", "1g", 0.5, 0, 0.5], ["Te", "2m", 0.246, 0, 0.7361], ["Te", "2n", 0.2561, 0.5, 0.2645]], "relaxed_in": "r²SCAN+rVV10", "starting_structure": "a calculated one from the Alexandria database"}, "values": {"electron_mass_mₑ": 0.45, "electron_masses_by_direction_mₑ": {"at 4° from a": 0.39, "along b": 0.41, "at 4° from the normal to the ab plane": 0.62}, "electron_density_of_states_mass_mₑ": 1.1, "effective_density_of_conduction_states_at_300_K_per_cm3": 3.1e+19, "conduction_bottom_at": "zone-boundary point k = (0.5, 0.5, −0.5)", "distance_to_the_next_conduction_band_eV": 0.0, "hole_mass_mₑ": 0.53, "hole_masses_by_direction_mₑ": {"along a": 0.37, "along b": 0.39, "normal to the ab plane": 2.3}, "hole_density_of_states_mass_mₑ": 0.97, "effective_density_of_valence_states_at_300_K_per_cm3": 2.4e+19, "valence_top_at": "Γ", "distance_to_the_next_valence_band_eV": 0.0}, "ground_state": {"method": "r²SCAN+rVV10", "program": "our DFT code", "energy_above_hull_meV_per_atom": 0, "magnetic_order_without_4f_moments": "none"}, "notes_on_the_results": {"notes": ["The conduction band comes within 0.02 eV of its bottom at Γ too.", "Two bands meet at the conduction bottom, to within 5 meV.", "The remaining notes are on the crystal's structure and ground state.", "The ground state's band edges weren't searched for again with spin–orbit coupling, so its gap with that may be too wide."]}, "run_times": {"this_property": ["Our DFT code, r²SCAN+rVV10 single point with band energies, 5 runs (8 atoms, 36 k-points): from 12 s (bands at 320 k-points) to 25 s (bands at 255 k-points) on 16 vCPUs (Intel Xeon), summing to 79 s.", "BoltzTraP2, band interpolation and Boltzmann transport (8 atoms, 5 bands, 578 irreducible k-points): 5 s on 4 vCPUs (AMD EPYC).", "Together these used 21 vCPU-minutes."]}}